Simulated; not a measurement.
{"formula": "Ca3InP3", "space_group": "Pnma", "property": "Seebeck coefficient against doping and temperature", "of": {"carriers": "electrons"}, "method": {"name": "Boltzmann equation at a constant relaxation time, on HSE06's bands with spin–orbit coupling, as our own script fitted them to its levels and r²SCAN's", "program": "The DFT code and BoltzTraP2 26.3.1", "known_error": "In our only tests with gaps over 1 eV in r²SCAN, on three oxides and TiCoSb, whose gaps reach 2.2 eV, it fell short of all 14 measured coefficients, typically by a third. Our checks add no k-points between the lines that a note describes, so a value can occasionally be off by several times what they show, above all where many bands cross near an edge, as in a supercell."}, "notes": ["Each mass is that of one parabolic band with as many electrons and the same conductivity or Seebeck coefficient.", "While one sign of carrier conducts, the coefficient depends on how the relaxation time changes with energy, and not on its length. The second set of values has scattering in proportion to the density of states, which in doped crystals missed measurements by more, nearly always falling short, and sometimes had the wrong sign.", "Doping only moves the Fermi level in the static crystal's bands, which is crude at 10²¹ per cm³. Phonon drag and polarons are left out, and whether the crystal can be so doped or so heated isn't calculated.", "The remaining notes are on the crystal's structure and ground state.", "The gap in r²SCAN is typically 20 to 30% too narrow, by our tests."], "caution": "Some of these results are doubtful; see the notes after them.", "values": {"net_doping_per_cm3": [1e+18, 1e+19, 1e+20, 1e+21], "seebeck_coefficient_microvolt_per_K": {"300 K": [-417, -226, -84, null], "600 K": [-516, -321, -146, -33], "900 K": [-573, -376, -189, -56]}, "seebeck_coefficient_with_scattering_by_density_of_states_microvolt_per_K": {"300 K": [-367, -179, -43, null], "600 K": [-456, -262, -97, 25], "900 K": [-511, -315, -135, 15]}, "seebeck_coefficient_by_axis_microvolt_per_K": {"a": {"300 K": [-420, -230, -90, null], "600 K": [-522, -326, -149, -14], "900 K": [-573, -375, -185, -34]}, "b": {"300 K": [-418, -227, -84, null], "600 K": [-517, -321, -146, -34], "900 K": [-574, -377, -192, -57]}, "c": {"300 K": [-405, -213, -50, null], "600 K": [-482, -286, -107, null], "900 K": [-542, -345, -168, null]}}, "conductivity_over_relaxation_time_1e18_per_ohm_m_s": {"300 K": [0.085, 0.84, 8.1, null], "600 K": [0.081, 0.81, 7.8, 50], "900 K": [0.076, 0.76, 7.3, 46]}, "conductivity_over_relaxation_time_by_axis_1e18_per_ohm_m_s": {"a": {"300 K": [0.047, 0.47, 4.7, null], "600 K": [0.047, 0.47, 4.7, 23], "900 K": [0.045, 0.45, 4.3, 22]}, "b": {"300 K": [0.19, 1.9, 18, null], "600 K": [0.19, 1.8, 18, 120], "900 K": [0.17, 1.7, 17, 110]}, "c": {"300 K": [0.015, 0.14, 1.0, null], "600 K": [0.012, 0.11, 0.88, null], "900 K": [0.0093, 0.091, 0.77, null]}}, "undoped_seebeck_coefficient_microvolt_per_K": {"900 K": -429}, "undoped_seebeck_coefficient_with_scattering_by_density_of_states_microvolt_per_K": {"900 K": -676}, "undoped_seebeck_coefficient_by_axis_microvolt_per_K": {"a": {"900 K": -423}, "b": {"900 K": -593}, "c": {"900 K": 587}}, "undoped_conductivity_over_relaxation_time_1e18_per_ohm_m_s": {"900 K": 0.00021}, "undoped_conductivity_over_relaxation_time_by_axis_1e18_per_ohm_m_s": {"a": {"900 K": 0.00012}, "b": {"900 K": 0.00043}, "c": {"900 K": 6.8e-05}}, "undoped_carriers_of_each_sign_per_cm3": {"900 K": 1900000000000000.0}, "fermi_level_above_the_conduction_band_bottom_eV": {"300 K": [-0.06, 0.01, 0.13, null], "600 K": [-0.18, -0.05, 0.11, 0.47], "900 K": [-0.32, -0.14, 0.07, 0.44]}, "conductivity_mass_in_electron_masses": {"300 K": [0.33, 0.33, 0.35, null], "600 K": [0.35, 0.35, 0.36, 0.56], "900 K": [0.37, 0.37, 0.39, 0.62]}, "seebeck_mass_in_electron_masses": {"300 K": [0.55, 0.56, 0.63, null], "600 K": [0.6, 0.6, 0.63, 0.56], "900 K": [0.62, 0.62, 0.63, 0.64]}, "highest_power_factor_over_relaxation_time_1e10_W_per_m_K2_s": {"300 K": 5.6, "600 K": 17, "900 K": 28}, "doping_at_that_power_factor_per_cm3": {"300 K": 9e+19, "600 K": 1e+20, "900 K": 2e+20}, "seebeck_coefficient_at_that_power_factor_microvolt_per_K": {"300 K": -90, "600 K": -133, "900 K": -151}, "with_a_coefficient_of_at_least_100_microvolt_per_K": {"highest_power_factor_over_relaxation_time_1e10_W_per_m_K2_s": {"300 K": 5.6}, "doping_at_that_power_factor_per_cm3": {"300 K": 7e+19}, "seebeck_coefficient_at_that_power_factor_microvolt_per_K": {"300 K": -102}}, "gap_of_these_bands_eV": 1.67}, "structure": {"cell": {"a": 12.064, "b": 4.145, "c": 13.512}, "sites": [["Ca", "4c", 0.0665, 0.25, 0.1016], ["Ca", "4c", 0.2698, 0.25, 0.2896], ["Ca", "4c", 0.3471, 0.25, 0.0053], ["In", "4c", 0.0508, 0.25, 0.7], ["P", "4c", 0.0511, 0.25, 0.367], ["P", "4c", 0.1028, 0.25, 0.8865], ["P", "4c", 0.2526, 0.25, 0.6287]], "relaxed_in": "r²SCAN", "starting_structure": "a calculated one from the Materials Project"}, "ground_state": {"method": "r²SCAN", "program": "dft", "energy_above_hull_meV_per_atom": 0, "magnetic_order": "none"}, "notes_on_the_results": {"notes": ["The bands are r²SCAN's, corrected by a fit to HSE06's own levels at 34 k-points. Near the edges the fit misses a point that is left out of it by about 4 meV, on average.", "The bands have a gap of 1.67 eV, against a gap of 1.31 eV in r²SCAN with spin–orbit coupling.", "The sums count the calculated bands' states within 1.2 eV of the band edges, with BoltzTraP2's limit on the Fermi function's argument (fd._FD_XMAX) set to 60. For the second set, our script finds the mean squared velocity at each energy in bins of 0.005 meV, on up to eight randomly shifted k-meshes.", "BoltzTraP2 interpolated the bands from 217 k-points that symmetry leaves distinct, and misses further points near the edges by about 3 meV. The crystal's lattice planes lie up to 13.5 Å apart, so each k-point near a band edge was put on a line of 12 across the zone, at right angles to those planes. As a check, the sums were repeated with lines of half as many, and with a Fourier series that is smoother from one line to the next, each time with other random shifts. That changes the given tables of Seebeck coefficients and conductivities by 2% or less, with a coefficient's size taken as at least 86 μV/K and at most 500. Any that it changes by over 5%, or doesn't give, is null, as is an axis's coefficient wherever its conductivity is. So is any mass or power factor that rests on one, or itself changes by over 10%, or whose best doping isn't settled.", "The undoped values hang on the gap, and the coefficient above all on the assumption that electrons and holes have the same relaxation time. At 900 K they hold only for a perfect crystal, since a real one's defects can outnumber so few carriers. At 300 and 600 K so few carriers cross the gap that they aren't given.", "A Seebeck coefficient is also null where the Fermi level would lie over 0.5 eV beyond the gap, which wasn't calculated.", "The values without an axis are for grains of all orientations side by side. It can conduct under 5% as well along c as it does at best, so the coefficient there is of little use.", "The highest power factor is sought among the dopings of 10¹⁷ to 10²¹ per cm³ that give the coefficient the carriers' own sign, and leave the Fermi level within 0.5 eV of the gap. At 300 K its coefficient is under 100 μV/K in size, so the carriers' own conduction of heat would leave a poor thermoelectric."]}, "run_times": {"this_property": ["r²SCAN+SOC single point with band energies, 7 runs (28 atoms, 20 k-points): from 23 s (bands at 4 k-points) to 80 s (bands at 52 k-points) on 16 vCPUs (AMD EPYC), summing to 5.7 min.", "Gaussian-process model of a hybrid's correction to the bands, 3 runs: 1 to 2 s each on 4 vCPUs (AMD EPYC), summing to 5 s.", "HSE06+SOC single point with band energies, 5 runs (28 atoms, 6 k-points, bands at 6 k-points, light settings): 91 s to 2.3 min each on 32 vCPUs (AMD EPYC), summing to 10 min.", "r²SCAN+SOC single point with band energies, 2 runs (28 atoms, 20 k-points): 53 s (bands at 45 k-points) and 3.5 min (bands at 44 k-points) on 16 vCPUs (Intel Xeon).", "BoltzTraP2, band interpolation and Boltzmann transport, 3 runs (28 atoms, 26 bands): from 13 s to 14 s (both of those: 217 irreducible k-points) on 4 vCPUs (AMD EPYC), summing to 41 s.", "Together these used 8.1 vCPU-hours."]}}